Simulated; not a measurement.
{"formula": "Co2SiO4", "space_group": "Fd-3m", "property": "magnetic ordering temperature, exchange couplings and magnons", "method": {"name": "r²SCAN+U (U = 2.3 eV on Co) fit to collinear orders' energies, with a classical Monte Carlo", "program": "The DFT code and UppASD 6.0.2", "known_error": "On oxides and fluorides with a U it was mostly too low, and came within a quarter of the measured ordering temperature for 7 of 9 in our first test but only 1 of 11 in a second, where it gave 0.1 to 2 times the measured one, and it was far too high for a ferromagnetic iodide."}, "notes": ["These values belong to the calculated collinear order, which may well not be the real one, and another order would have others.", "The couplings are from the energies of collinear orders, with the relaxed crystal held. 20 runs were made, in cells of up to 28 atoms. The k-meshes have 32 to 64 points.", "The model leaves out anisotropy, which can hold a collinear order against a small gain.", "The Curie–Weiss temperature is much rougher than an ordering temperature, and can have the wrong sign where couplings compete.", "A coupling's neighbours are the number of such pairs that an atom of its first site has, on average.", "With the same couplings, quantum spins S would have mean-field and Curie–Weiss temperatures (S + 1)/S times as large as these classical ones.", "With a U the couplings and magnons may still be too strong. Classical spins order too low, which can hide that in the temperature.", "The remaining notes are on the crystal's structure and ground state.", "In our tests on oxides, the gap in r²SCAN with a U missed measured ones by 0.5 eV on average, and was about as often too wide as too narrow.", "r²SCAN+U can choose the wrong magnetic order, or give one to a crystal that really has none."], "caution": "Some of these results are doubtful; see the notes after them.", "values": {"curie_temperature_K": null, "mean_field_temperature_K": null, "curie_weiss_temperature_K": 68, "model_keeps_the_order": false, "magnon_bandwidth_meV": null, "mean_spins_with_what_they_induce_μB": {"Co": 3.0}, "chief_couplings": [{"pair": "Co–Co", "distance_Å": 2.88, "neighbours": 3, "J_meV": 5.31}, {"pair": "Co–Co", "distance_Å": 2.88, "neighbours": 3, "J_meV": 3.1}, {"pair": "Co–Co", "distance_Å": 5.76, "neighbours": 6, "J_meV": -1.1}, {"pair": "Co–Co", "distance_Å": 6.44, "neighbours": 6, "J_meV": -0.17}]}, "measured": ["Measured on Co2SiO4 (orthorhombic, Pnma): Curie-Weiss temperature -65 K."], "structure": {"origin_choice": 2, "cell": {"a": 8.152}, "sites": [["Co", "16c", 0, 0, 0], ["Si", "8b", 0.375, 0.375, 0.375], ["O", "32e", 0.2578, 0.2578, 0.2578]], "relaxed_in": "r²SCAN+U (U = 2.3 eV on Co)", "starting_structure": "a calculated one from the Materials Project"}, "ground_state": {"method": "r²SCAN+U", "program": "dft", "energy_above_hull_meV_per_atom": 25, "magnetic_order": "ferromagnetic", "kind_of_order_is_decided_in_this_method": false}, "notes_on_the_results": {"notes": ["They are fitted to E = −Σ J e·e over pairs of unit vectors, so a positive J favours parallel spins. There are 13 couplings, out to 6.4 Å, which take in those of longer bonds. Of the couplings, 7 are too small to tell from none, and taken as none. The fit misses the energies by 0.42 meV per spin, where those energies span 16 meV per spin. With only 7 of the couplings it misses by 0.90, so the others may be standing in for something else, and the results are rough.", "All of one atom's couplings add up to: Co +17.6 meV.", "Cooled in UppASD, the model ends in a spiral or canted state, 1.5 meV per spin below this order. That gain is 14.7% of the cooled state's energy. In that state the Co–Co pairs at 2.88 Å that are parallel in this order have a mean cosine of +0.63, and the Co–Co pairs at 5.76 Å that are parallel in this order have a mean cosine of −0.33.", "In a classical Monte Carlo (UppASD) the cooled state orders at 53 K, against 95 K in mean field. Since that state isn't the collinear order that was calculated, neither of its temperatures is given as a value.", "The remaining notes are on the crystal's structure and ground state.", "The crystal lies 25 meV per atom above another structure of this formula, one from the Materials Project in space group Pnma.", "The magnetic order is undecided, since the lowest states are too close to rank with confidence.", "The gap depends on the order: in r²SCAN+U and on the same k-points, another state, with opposed spins and no net moment, has a gap that is 0.07 eV wider."]}, "run_times": {"this_property": ["r²SCAN+U single point, 7 runs (spin-polarised): from 15 s (14 atoms, 4×4×4 k-mesh) to 49 s (28 atoms, 32 k-points) on 4 vCPUs (AMD EPYC), summing to 3.6 min.", "r²SCAN+U single point, 13 runs (28 atoms, spin-polarised): from 14 s (32 k-points) to 26 s (36 k-points) on 16 vCPUs (AMD EPYC), summing to 4.4 min.", "UppASD, classical Heisenberg Monte Carlo temperature scan with the model's ground state (4 spins and 36 couplings per cell, supercells of some thousands of spins): 27 s on 16 vCPUs (Intel Xeon).", "Together these used 92 vCPU-minutes."]}}